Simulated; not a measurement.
{"formula": "NaLi2Bi3S6", "space_group": "C2/m", "property": "band gap", "method": {"name": "HSE06, without phonons or spin–orbit coupling, but for the values that name the coupling", "program": "dft", "known_error": "In our tests on 56 compounds of Tl, Pb or Bi, HSE06 without spin–orbit coupling missed the measured gap by 0.5 eV on average, and was usually too wide."}, "notes": ["HSE06's band edges were sought on its k-mesh, at points where the ground state's bands lie at or near their edges, and where its own levels pointed to a narrower gap. So a place that symmetry doesn't fix is usually taken from those bands, and is only rough.", "The change that spin–orbit coupling makes to the gap is from HSE06 made self-consistent with it.", "In our tests on 16 gaps under 4 eV, HSE06 with the coupling was 0.2 eV narrower than measured on average, and it can be 1 eV narrower in an ionic crystal.", "Coordinates of k are in the reciprocal axes of the conventional cell."], "structure": {"cell": {"a": 17.255, "b": 4.001, "c": 7.978, "beta": 102.6}, "sites": [["Na", "2a", 0, 0, 0], ["Li", "4i", 0.3353, 0, 0.6761], ["Bi", "2c", 0, 0, 0.5], ["Bi", "4i", 0.3322, 0, 0.1693], ["S", "4i", 0.17, 0, 0.093], ["S", "4i", 0.1696, 0, 0.5855], ["S", "4i", 0.4945, 0, 0.7438]], "relaxed_in": "r²SCAN", "starting_structure": "a calculated one from the Alexandria database"}, "values": {"band_gap_eV": 2.07, "gap_type": "indirect, but nearly direct", "valence_top_at": "near k = (0.77, 0, 0.4)", "conduction_bottom_at": "zone-boundary point k = (1, 0, −0.5)", "least_direct_gap_eV": 2.1, "least_direct_gap_at": "zone-boundary point k = (1, 0, −0.5)", "band_gap_with_spin_orbit_eV": 1.39, "least_direct_gap_with_spin_orbit_eV": 1.41}, "ground_state": {"method": "r²SCAN", "program": "dft", "energy_above_hull_meV_per_atom": 6, "band_gap_eV": 1.79, "band_gap_with_spin_orbit_eV": 1.13, "magnetic_order": "none"}, "notes_on_the_results": {"notes": ["At their nearest, the two edges' k-points lie 0.13 Å⁻¹ apart."]}, "run_times": {"this_property": ["HSE06 single point with band energies, 2 runs (12 atoms): 15 s (15 k-points, bands at 2 k-points) and 19 s (36 k-points, bands at 6 k-points) on 16 vCPUs.", "HSE06+SOC single point with band energies (12 atoms, 15 k-points, bands at 2 k-points): 31 s on 16 vCPUs (AMD EPYC).", "Together these used 17 vCPU-minutes."]}}